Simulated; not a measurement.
{"formula": "CHKN4O", "space_group": "P2_1/c", "property": "refractive index and optical absorption", "method": {"name": "r²SCAN+rVV10 by independent particles, moved to HSE06's gap, without excitons, local fields, phonons or spin–orbit coupling", "program": "dft", "known_error": "In our tests on 54 crystals with direct gaps over 1.2 eV, it missed the refractive index measured below the gap by 3% on average, while Abbe numbers were about a quarter too high, and absorption near the edge was often only half the measured."}, "notes": ["Local fields, which are strong in a molecule or a molecular ion, would lower the index most along its bonds, and can halve the birefringence, though they hardly changed a carbonate's.", "The remaining notes are on the crystal's structure and ground state.", "The gap in r²SCAN+rVV10 is typically 20 to 30% too narrow, by our tests."], "caution": "The crystal's structure or ground state is in some doubt; see the notes after the results.", "structure": {"cell": {"a": 3.966, "b": 12.834, "c": 7.928, "beta": 103.53}, "sites": [["K", "4e", 0.1295, 0.0074, 0.2686], ["C", "4e", 0.357, 0.7024, 0.0649], ["O", "4e", 0.2885, 0.6067, 0.0612], ["N", "4e", 0.1822, 0.7234, 0.4557], ["N", "4e", 0.327, 0.6297, 0.4988], ["N", "4e", 0.3855, 0.2455, 0.8237], ["N", "4e", 0.4151, 0.1444, 0.8687], ["H", "4e", 0.0358, 0.2323, 0.1475]], "relaxed_in": "r²SCAN+rVV10", "starting_structure": "a measured one from the Crystallography Open Database"}, "values": {"refractive_index_at_long_wavelengths": 1.66, "electronic_permittivity": 2.75, "refractive_index_at_589_nm": 1.68, "refractive_index_at_589_nm_by_polarisation": {"at 38° from c": 1.46, "along b": 1.78, "at 51° from a": 1.79}, "birefringence_at_long_wavelengths": 0.301, "birefringence_at_589_nm": 0.323, "abbe_number": 38, "onset_of_direct_absorption_at_1_per_μm_eV": 5.09, "onset_above_band_gap_eV": 0.06, "onset_of_direct_absorption_at_10_per_μm_eV": 5.26, "direct_absorption_at_589_nm_per_μm": 0, "efficiency_of_an_ideal_solar_cell_0.5_μm_thick_by_direct_absorption_percent": 0.0}, "ground_state": {"method": "r²SCAN+rVV10", "program": "dft", "energy_above_hull_meV_per_atom": 212, "magnetic_order": "none"}, "notes_on_the_results": {"notes": ["Every transition is moved up by 1.06 eV, which makes the least direct gap 5.03 eV, as in HSE06. That is also its band gap.", "The transition across r²SCAN+rVV10's least direct gap, at Γ, is weak: its Kane energy 2|p|²/m is 0.03 eV, as a mean over polarisations. The first transition at that point whose mean Kane energy is 1 eV or more lies 0.31 eV higher.", "Some polarisation reaches 1 per μm at 5.08 eV, and at 5.27 eV all of them do, a spread of 0.19 eV. The first polarisation lies at 44° from c and the last at 37° from a, 83° apart.", "Up to 12 eV, the mean ε₂, smoothed, has peaks of 2.2 at 5.5 eV, 4.1 at 8.0 eV and 2.3 at 9.5 eV.", "The onsets share the error of HSE06's gap. In our tests on crystals other than halides to which it gave 4 to 6 eV, HSE06 missed 14 measured band gaps by 0.4 eV on average, nearly always too narrow, and 28 edges of absorption by as much, either way.", "The remaining notes are on the crystal's structure and ground state.", "Its volume ends 7% smaller than in the measured structure from which it began."]}, "run_times": {"this_property": ["HSE06 single point with band energies (32 atoms, 20 k-points, bands at 6 k-points): 32 s on 16 vCPUs (AMD EPYC).", "r²SCAN+rVV10 single point with independent-particle optics, 2 runs (32 atoms, 48 k-points): 20 s (1 k-point for the optics, 53 empty bands) and 3.2 min (88 empty bands) on 16 vCPUs (AMD EPYC).", "Together these used 66 vCPU-minutes."]}}